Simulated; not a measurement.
{"formula": "Nb2Co2Au", "space_group": "P4/mbm", "property": "orbital make-up of the electronic states", "method": {"name": "r²SCAN, with Löwdin's projections of the states", "program": "our DFT code", "known_error": "In our tests on 61 crystals, our DFT code and VASP agreed within 0.05 eV on a centre and 1 point on a share nine times in ten, but another choice of orbitals often changes a share by 10 to 60% of itself, and typically moves a centre by 0.1 eV, or by 0.3 for an early metal's d and 0.7 for a metal's p."}, "notes": ["Our DFT code projects the states on free atoms' orbitals, made orthogonal by Löwdin's method, and our own script averages over energy, so counts and shares are approximate.", "A shell's centre is the mean energy of the middle 80% of its filled states, over all its element's atoms, and its marks are the means around their 10% and 90% points. Its count includes its share of the bonds, so a formally empty shell has one too.", "Energies are from the Fermi level, and states are counted down to −12 eV, or −17 for Nb 4d. A shell may have gaps between its marks, so its centre is a mean and needn't be a level. Weight in a distant band can pull a mark far out, and the centre too.", "Densities of states are of both spins, and are converged to about 5%, except beside narrow peaks and in dips. Those at the Fermi level are averaged over about 0.1 eV, so beside a steep edge they take in its tail.", "The rest of the states lies in shells that aren't named, such as most elements' outer s, or in no orbital, as between the atoms. Most metals' empty p shells aren't projected on, so their neighbours' counts and shares take in part of that weight.", "These states are calculated without spin–orbit coupling, which would split Au 5d.", "The remaining notes are on the crystal's structure and ground state.", "r²SCAN puts the magnetic metals Cr, Fe and Co too low in energy beside many of their compounds, so one that has been made can seem unstable, most of all where that element is among its competing phases.", "r²SCAN can give a metal moments that are too large, or that the real one lacks, and can choose the wrong order."], "structure": {"cell": {"a": 6.973, "c": 3.033}, "sites": [["Nb", "4g", 0.1679, 0.6679, 0], ["Co", "4h", 0.3693, 0.8693, 0.5], ["Au", "2b", 0, 0, 0.5]], "relaxed_in": "r²SCAN", "starting_structure": "a calculated one from the Open Quantum Materials Database"}, "values": {"filled_shells": {"Nb 4d": {"electrons_per_atom": 4.4, "centre_eV": -2.72, "lower_mark_eV": -5.5, "upper_mark_eV": -0.6}, "Co 3d": {"electrons_per_atom": 7.8, "centre_eV": -2.35, "lower_mark_eV": -4.1, "upper_mark_eV": -1.0}, "Au 5d": {"electrons_per_atom": 9.5, "centre_eV": -5.24, "lower_mark_eV": -6.1, "upper_mark_eV": -2.9}}, "states_at_the_fermi_level_per_eV_per_atom": 0.6, "mean_states_per_eV_per_atom_in_ranges_from_the_fermi_level": {"−1.5 to 0 eV": 0.92, "−0.3 to 0 eV": 0.7, "0 to 0.3 eV": 0.63, "0 to 1.5 eV": 0.72}, "shares_at_the_fermi_level_percent": {"Nb 4d": 49, "Co 3d": 31, "Au 5d": 6, "the rest": 15}, "states_at_the_fermi_level_per_eV_per_atom_of_its_element": {"Nb 4d": 0.73, "Co 3d": 0.47, "Au 5d": 0.18}}, "ground_state": {"method": "r²SCAN", "program": "our DFT code", "energy_above_hull_meV_per_atom": 12, "magnetic_order": "antiferromagnetic"}, "notes_on_the_results": {"notes": ["Within 1.5 eV of the Fermi level the density of states, per eV and atom and averaged over about 0.1 eV, is highest (1.55) at −1.45 eV. Within 1.5 eV of the Fermi level it is lowest (0.53) at +0.85 eV."]}, "run_times": {"this_property": ["Our DFT code, r²SCAN single point with density of states (10 atoms, 300 k-points, 2,200-point k-mesh for the density of states, spin-polarised): 64 s on 16 vCPUs (AMD EPYC)."]}}